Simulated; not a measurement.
{"formula": "MgO", "space_group": "Fm-3m", "property": "point defect", "of": {"defect": "F on O's site"}, "method": {"name": "r²SCAN supercell at one k-point, searched from several starting structures in PBEsol, corrected for its size, and set against HSE06's band edges, with the energies of the states that are stable or nearly so from a larger supercell of 160 atoms", "program": "VASP 6.6.1, with our DFT code for the band edges and the permittivity, and pydefect 0.10.1 for the correction", "known_error": "Twenty donors' levels were 0.15 eV from measured ones on average, but the seven deeper than 0.1 eV were 0.4 off and the worst 1.4; formation energies were 0.5 eV off for Schottky and Frenkel pairs, nearly all in halides, and a like calculation of neutral oxygen vacancies was 0.8 eV off; those tests had no larger supercell."}, "notes": ["Charges from +1 to −1 were calculated, in a supercell of 78 atoms whose images lie 9.9 Å apart. There, at one mean-value k-point, away from Γ, VASP relaxed seven defect structures with PBEsol, and then, with r²SCAN, the best at each charge that the defect held. A relaxation stops, often at its first step in the second functional, once it is predicted to gain under 4 meV more in the first or 8 meV in the second, and that gain is counted. One that runs out of steps may have up to 50 meV left. The size correction (after Kumagai and Oba) uses a static permittivity of 9.8.", "The remaining notes are on the crystal's structure and ground state.", "The gap in r²SCAN is typically 20 to 30% too narrow, by our tests."], "caution": "Some of these results are doubtful; see the notes after them.", "structure": {"cell": {"a": 4.204}, "sites": [["Mg", "4a", 0, 0, 0], ["O", "4b", 0.5, 0.5, 0.5]], "relaxed_in": "r²SCAN", "starting_structure": "a measured one from the Crystallography Open Database"}, "values": {"host_band_gap_eV": 6.54, "stable_charges": [1, 0], "further_charges_may_be_stable": true, "transition_levels": [{"charges": "+1/0", "above_valence_band_eV": null, "below_conduction_band_eV": null}], "formation_energy_with_fermi_level_at_valence_band_top_eV": {"+1": -3.77, "0": null}, "formation_energy_with_fermi_level_in_mid_gap_eV": -0.5, "growth_for_these_energies": {"favours_the_defect": "most", "chemical_potentials_from_elements_at_0_K_eV": {"F": -5.75, "O": -5.95}, "in_equilibrium_with": ["elemental Mg", "solid MgF₂ from the Materials Project"]}}, "ground_state": {"method": "r²SCAN", "program": "our DFT code", "energy_above_hull_meV_per_atom": 0, "magnetic_order": "none"}, "notes_on_the_results": {"notes": ["Aligned by the mean electrostatic potential, HSE06's valence-band top lies 0.84 eV below r²SCAN's, and its conduction-band bottom 0.04 eV above r²SCAN's, whose gap is 5.66 eV with the supercell's settings. Unless it is said below, a deep level stays put while those edges move, so its depth changes by that edge's shift.", "With r²SCAN, VASP also relaxed the states that are stable or nearly so in a larger supercell, of 160 atoms whose images lie 12.6 Å apart, and corrected them likewise. That changed their energies by +0.02 eV at +1. The results include those changes, while the structures and any other state's energy are the first cell's. Counting from the valence-band top, the first cell alone gave (+1/0) not settled.", "The level (+1/0) isn't settled: at a charge of 0, the search for a trapped electron found only one that has at most a quarter of its orbital on any one atom, and whose depth this method can't give. It isn't known whether the defect can turn negative.", "At a charge of +1, it has 6 Mg at 2.20 Å, where O had 6 Mg at 2.10 Å.", "These further numbers aren't settled. At a charge of 0 the search for a trapped electron found one that is bound by 0.27 eV, but only 12% of it lies on its leading atom. The distortion that traps the electron costs 1.56 eV, so that its light would peak at 4.71 eV.", "These numbers aren't settled, and are only for information. With the Fermi level at the valence-band top, the formation energy came out at 2.71 eV or less at a charge of 0. A bound isn't a run's energy, but that of the next charge with a weakly bound carrier added.", "F₂ and O₂ are taken as no richer than at 1000 K and 1 bar, and all else is at 0 K. With the Fermi level less than 3.77 eV above the valence-band top its energy is below zero, so it would form until it had pushed the Fermi level back.", "Only the nearest neighbours are listed, so longer bonds may be left out. HSE06 often makes so wide a gap too narrow, by a few tenths of an eV or, in the widest, by over 2 eV, so levels may lie further from one edge or both than is given, and one just inside the true gap may be missed. The edges' error also passes into the formation energies of charged states, and of those with a shallow or localised carrier.", "The remaining notes are on the crystal's structure and ground state.", "Learned potentials relaxed some other structures of this formula and put them higher, and DFT didn't calculate them, so one may still be lower."]}, "run_times": {"this_property": ["Our DFT code, r²SCAN single point (2 atoms, 8×8×8 k-mesh): 4 s on 4 vCPUs (Intel Xeon).", "Our DFT code, HSE06 single point (2 atoms, 7×7×7 k-mesh): 2 s on 16 vCPUs (Intel Xeon).", "Our DFT code, r²SCAN single point with band energies (2 atoms, 10×10×10 k-mesh, bands at 4 k-points): 6 s on 4 vCPUs (Intel Xeon).", "Our DFT code, r²SCAN DFPT Γ-point phonons, permittivity and Born charges with their ground state (2 atoms, 8×8×8 k-mesh, 8×8×8 k-mesh for the density and further k-points of its own for the field's response): 7 s on 4 vCPUs (Intel Xeon).", "pydefect, finite-size charge corrections, 10 runs: 2 s each on 4 vCPUs, summing to 20 s.", "Its runs, timed or not, include those on the perfect crystal, and any on an element, but not those behind its hull of competing phases."]}}